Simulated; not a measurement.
{"formula": "RaPb4Se5", "space_group": "Immm", "property": "refractive index and optical absorption", "method": {"name": "r²SCAN with spin–orbit coupling, by independent particles, with the shift that would give HSE06's gap without the coupling, and without excitons, local fields or phonons", "program": "dft", "known_error": "In our tests it missed 15 measured gaps of compounds of Tl, Pb or Bi by 0.4 eV on average, mostly too low, and eight refractive indices were 4% too high."}, "notes": ["Each transition is smeared by 0.1 eV, which limits how well an onset is placed.", "The remaining notes are on the crystal's structure and ground state.", "Nearly all the compounds of Ra from which the hull is built are copies of like elements' compounds, so a missing competing phase is likelier than usual.", "Without spin–orbit coupling, the gap in r²SCAN+rVV10 of a compound of Pb, Bi or Po can be far wider than the real one, as it is in PbTe and Bi₂Te₃.", "With spin–orbit coupling a gap in r²SCAN+rVV10 is usually too narrow, so it needn't be nearer the real one than the gap without."], "structure": {"cell": {"a": 4.417, "b": 6.303, "c": 22.273}, "sites": [["Ra", "2a", 0, 0, 0], ["Pb", "4i", 0, 0, 0.2035], ["Pb", "4i", 0, 0, 0.3971], ["Se", "2d", 0.5, 0, 0.5], ["Se", "4j", 0.5, 0, 0.1106], ["Se", "4j", 0.5, 0, 0.3031]], "relaxed_in": "r²SCAN+rVV10", "starting_structure": "a guess, made by putting other elements into another crystal's structure, with its cell estimated from like compounds, by learned potentials and a fit to DFT's volumes"}, "values": {"refractive_index_at_long_wavelengths": 3.81, "electronic_permittivity": 14.5, "refractive_index_at_589_nm": 4.73, "refractive_index_at_589_nm_by_polarisation": {"along a": 4.84, "along b": 4.63, "along c": 4.73}, "birefringence_at_long_wavelengths": 0.181, "birefringence_at_589_nm": 0.205, "abbe_number": null, "onset_of_direct_absorption_at_1_per_μm_eV": 0.95, "onset_above_band_gap_eV": 0.14, "onset_of_direct_absorption_at_10_per_μm_eV": 1.61, "direct_absorption_at_589_nm_per_μm": 36, "efficiency_of_an_ideal_solar_cell_0.5_μm_thick_by_direct_absorption_percent": 24.2}, "ground_state": {"method": "r²SCAN+rVV10", "program": "dft", "energy_above_hull_meV_per_atom": 28, "magnetic_order": "none"}, "notes_on_the_results": {"notes": ["Every transition is moved up by 0.18 eV, which without the coupling would make the least direct gap 1.55 eV, as in HSE06. The coupling narrows r²SCAN's least direct gap by 0.70 eV, to 0.67 eV, which the shift makes 0.85 eV. It narrows r²SCAN's band gap by 0.68 eV, and the same change turns the 1.49 eV in HSE06 into 0.81 eV.", "The polarisations' onsets lie close together: their spread, from where one reaches 1 per μm to where all do, is 0.06 eV.", "Up to 8 eV, the mean ε₂, smoothed by 0.1 eV, has a peak of 24 at 2.7 eV.", "Light of 589 nm lies above the direct gap, so the index there is the real part of a complex one, which we haven't tested and which can change fast with the wavelength. The mean index doesn't rise from 656 nm to 486, where it is 4.79 and 4.60, so it has no Abbe number.", "Sunlight (AM1.5G) offers 53.9 mA/cm² above the band gap of 0.81 eV, of which a film 500 nm thick on a mirror, with no reflection at its front, absorbs 50.1. With only the radiative loss of a perfect absorber with that gap, a film's efficiency would be 24.2%.", "Without the coupling, by the same functional and shift, absorption would reach 1 per μm at 1.60 eV, which is 0.11 eV above its band gap of 1.49 eV; the spread between polarisations would be 0.26 eV; at 589 nm the absorption would be 8.9 per μm and the index 4.52; a film's efficiency would be 28.3%."]}, "run_times": {"this_property": ["r²SCAN single point, 2 runs (10 atoms): 21 s (25 k-points) and 58 s (120 k-points) on 4 vCPUs (Intel Xeon).", "r²SCAN single point with band energies, 4 runs (10 atoms, 25 k-points): from 25 s (bands at 11 k-points) to 51 s (bands at 52 k-points) on 4 vCPUs (Intel Xeon), summing to 2.4 min.", "HSE06 single point with band energies (10 atoms, 64 k-points, bands at 5 k-points): 39 s on 32 vCPUs (Intel Xeon).", "r²SCAN+SOC single point with band energies (10 atoms, 25 k-points, with a search for the band edges over many further k-points): 3.2 min on 16 vCPUs (AMD EPYC).", "r²SCAN+SOC single point with independent-particle optics (10 atoms, 100 k-points, 2,700-point k-mesh for the optics, 120 empty bands): 82 min on 32 vCPUs (Intel Xeon).", "r²SCAN single point with independent-particle optics (10 atoms, 100 k-points, 2,700-point k-mesh for the optics, 60 empty bands): 5.2 min on 16 vCPUs (Intel Xeon).", "r²SCAN single point with independent-particle optics (10 atoms, 64 k-points, 60 empty bands, k·p interpolation between the k-points): 5.0 min on 4 vCPUs (Intel Xeon).", "Together these used 47 vCPU-hours."]}}